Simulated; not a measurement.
{"formula": "BaBi2Al2O7", "space_group": "R32", "property": "refractive index and optical absorption", "method": {"name": "r²SCAN by independent particles, moved to HSE06's gap, without excitons, local fields, phonons or spin–orbit coupling", "program": "dft", "known_error": "In our tests on 54 crystals with direct gaps over 1.2 eV, it missed the refractive index measured below the gap by 3% on average, while Abbe numbers were about a quarter too high, and absorption near the edge was often only half the measured."}, "notes": ["If p, d or f levels of Bi form a band edge, spin–orbit coupling mixes them, which can brighten a weak or forbidden transition, though not one that parity forbids, and can shrink the spread between polarisations.", "Coordinates of k are in the reciprocal axes of the conventional cell.", "The remaining notes are on the crystal's structure and ground state.", "With spin–orbit coupling a gap in r²SCAN is usually too narrow, so it needn't be nearer the real one than the gap without."], "caution": "Some of these results are doubtful; see the notes after them.", "structure": {"cell": {"a": 5.523, "c": 24.166}, "sites": [["Ba", "3a", 0, 0, 0], ["Bi", "6c", 0, 0, 0.2168], ["Al", "6c", 0, 0, 0.4281], ["O", "3b", 0, 0, 0.5], ["O", "18f", 0.0088, 0.3967, 0.0703]], "relaxed_in": "r²SCAN", "starting_structure": "a calculated one from the Open Quantum Materials Database"}, "values": {"refractive_index_at_long_wavelengths": 1.86, "electronic_permittivity": 3.45, "refractive_index_at_589_nm": 1.9, "refractive_index_at_589_nm_by_polarisation": {"across c": 1.93, "along c": 1.85}, "birefringence_at_long_wavelengths": 0.072, "birefringence_at_589_nm": 0.082, "abbe_number": 27, "onset_of_direct_absorption_at_1_per_μm_eV": 4.7, "onset_above_band_gap_eV": 0.14, "onset_of_direct_absorption_at_10_per_μm_eV": 5.09, "direct_absorption_at_589_nm_per_μm": 0, "efficiency_of_an_ideal_solar_cell_0.5_μm_thick_by_direct_absorption_percent": 0.0}, "ground_state": {"method": "r²SCAN", "program": "dft", "energy_above_hull_meV_per_atom": 45, "magnetic_order": "none"}, "notes_on_the_results": {"notes": ["Every transition is moved up by 0.78 eV, which makes the least direct gap 4.70 eV, as in HSE06. The band gap in HSE06 is 4.56 eV, and without phonons nothing is absorbed between the two.", "The transition across r²SCAN's least direct gap, at a point near k = (0.33, 0.34, 0.07), is weak: its Kane energy 2|p|²/m is 0.39 eV, as a mean over polarisations (0.54 across c and 0.09 along c). The first transition at that point whose mean Kane energy is 1 eV or more lies 1.44 eV higher.", "Some polarisation reaches 1 per μm at 4.70 eV, and at 4.81 eV all of them do, a spread of 0.11 eV. By axis, it is first reached at 4.70 eV across c and 4.81 eV along c.", "Up to 12 eV, the mean ε₂, smoothed by 0.1 eV, has 5 peaks, of which the lowest in energy and the most prominent are 3.6 at 5.6 eV, 3.6 at 6.2 eV, 4.1 at 8.5 eV and 2.9 at 9.2 eV.", "Spin–orbit coupling, which is left out, narrows the least direct gap by 0.12 eV, and may move the onsets by as much.", "The onsets share the error of HSE06's gap. In our tests on crystals other than halides to which it gave 4 to 6 eV, HSE06 missed 14 measured band gaps by 0.4 eV on average, nearly always too narrow, and 28 edges of absorption by as much, either way.", "The remaining notes are on the crystal's structure and ground state.", "Without spin–orbit coupling, a wide gap in r²SCAN of an oxide of Bi is typically within about 10% of the measured edge of absorption."]}, "run_times": {"this_property": ["HSE06 single point with band energies (12 atoms, 36 k-points, bands at 4 k-points): 31 s on 16 vCPUs (AMD EPYC).", "r²SCAN single point with independent-particle optics, 2 runs (12 atoms, 108 k-points): 21 s (1 k-point for the optics, 29 empty bands) and 5.6 min (48 empty bands, k·p interpolation between the k-points) on 4 vCPUs (AMD EPYC).", "Together these used 32 vCPU-minutes."]}}